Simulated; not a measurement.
{"formula": "Ba2Sn3Ge", "space_group": "Pmm2", "property": "plasma frequency and Fermi velocity", "method": {"name": "r²SCAN", "program": "The DFT code and BoltzTraP2 26.3.1", "known_error": "In our tests on 28 metals, its plasma frequencies missed the measured ones by 13% in the median and were mostly too high, most of all in the magnets Fe and FeSn, at 1.7 and 2.6 times the measured."}, "notes": ["BoltzTraP2 interpolated the bands from 183 irreducible k-points. The sums over the Fermi surface are at 300 K, without spin–orbit coupling. The plasma frequency is Drude's, unscreened. All electrons are taken to have one mean free path λ, which isn't calculated. Correlations that make electrons heavier are left out."], "values": {"plasma_frequency_eV": 3.88, "rms_fermi_velocity_1e5_m_per_s": 6.8, "resistivity_times_mean_free_path_1e-16_ohm_m2": 23.0, "lowest_plasma_frequency_eV": 3.01, "highest_plasma_frequency_eV": 4.29, "resistivity_times_mean_free_path_along_best_axis_1e-16_ohm_m2": 19.2, "resistivity_times_mean_free_path_along_worst_axis_1e-16_ohm_m2": 35.9}, "structure": {"cell": {"a": 4.647, "b": 4.975, "c": 8.953}, "sites": [["Ba", "1a", 0, 0, 0], ["Ba", "1c", 0.5, 0, 0.4809], ["Sn", "1b", 0, 0.5, 0.313], ["Sn", "1b", 0, 0.5, 0.6503], ["Sn", "1d", 0.5, 0.5, 0.8384], ["Ge", "1d", 0.5, 0.5, 0.1486]], "relaxed_in": "r²SCAN", "starting_structure": "a calculated one from the Alexandria database"}, "ground_state": {"method": "r²SCAN", "program": "dft", "energy_above_hull_meV_per_atom": 103, "magnetic_order": "none"}, "notes_on_the_results": {"notes": ["The plasma frequency is 4.29 eV along a, 4.21 along c and 3.01 along b, with a root mean square of 3.88. On their own k-mesh, these sums have 0.43 states per eV and atom at the Fermi level.", "The resistivity times λ is 19.2 × 10⁻¹⁶ Ω m² along a, 19.8 along c and 35.9 along b, with a harmonic mean of 23.0."]}, "run_times": {"this_property": ["r²SCAN single point with band energies (6 atoms, 216 k-points, bands at 80 k-points): 27 s on 4 vCPUs (AMD EPYC).", "r²SCAN single point with band energies, 2 runs (6 atoms, 216 k-points): 17 s (bands at 183 k-points) and 18 s (bands at 320 k-points) on 16 vCPUs (AMD EPYC).", "BoltzTraP2, band interpolation and Boltzmann transport, 2 runs (6 atoms, 4 bands): 4 s (80 irreducible k-points) and 5 s (183 irreducible k-points) on 4 vCPUs (Intel Xeon).", "Together these used 12 vCPU-minutes."]}}